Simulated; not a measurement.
{"formula": "Sr2MgSi2O7", "space_group": "P-42_1m", "property": "the band gap in LAK, TASK, mTASK or HLE17, semilocal stand-ins for a hybrid", "method": {"name": "a meta-GGA made for gaps, starting from the crystal as relaxed in r²SCAN", "program": "VASP 6.6.1", "settings": {"functional": "mTASK"}, "run_in": "mTASK", "in_general": "Each meta-GGA is self-consistent on the ground state's structure and magnetic order, without spin–orbit coupling. Against measured gaps, our mean signed errors for s–p semiconductors and for insulators over 4.5 eV were: TASK +0.1 and −0.5 eV, mTASK +0.4 and +0.5, LAK −0.2 and −2.4, HLE17 −0.3 and −1.7, and r²SCAN −0.6 and −2.5. All were low for oxides with empty d shells, and TASK averaged −0.7 in oxides and fluorides. VASP gives the levels, and our own scripts find the band edges. Any check in GPAW calls Libxc through a wrapper of our own for LAK and HLE17, and makes some of its PAW files afresh."}, "structure": {"cell": {"a": 8.013, "c": 5.163}, "sites": [["Sr", "4e", 0.1653, 0.6653, 0.492], ["Mg", "2a", 0, 0, 0], ["Si", "4e", 0.3613, 0.8613, 0.0561], ["O", "2c", 0, 0.5, 0.8369], ["O", "4e", 0.3601, 0.8601, 0.7454], ["O", "8f", 0.0794, 0.1899, 0.8019]], "relaxed_in": "r²SCAN", "starting_structure": "a measured one from the Crystallography Open Database"}, "values": {"band_gap_in_mTASK_in_eV": 7.98, "excess_of_the_least_direct_gap_over_the_band_gap_in_mTASK_in_eV": 0.28}, "notes_on_the_results": {"notes": ["Band gap in mTASK, by VASP, on the structure that r²SCAN gave: 7.98 eV, indirect, from Z to Γ. The least direct gap is 8.26 eV, at Γ.", "Band gap in r²SCAN itself, by our DFT code in the ground state: 5.26 eV, indirect, from Z to Γ."]}, "run_times": {"this_calculation": ["VASP, mTASK ground state and band-edge search (24 atoms, 24 k-points): 7.9 min on 16 vCPUs (AMD EPYC)."]}}